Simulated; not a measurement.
{"formula": "LiMn3Br8", "space_group": "R-3m", "property": "band gap", "method": {"name": "HSE06, without phonons or spin–orbit coupling", "program": "dft", "known_error": "In our tests HSE06 and r²SCAN disagreed on which magnets are half-metals, as on Co₂MnSi and Co₂FeSi, and we have no test of one spin's gap against measurement."}, "notes": ["HSE06 exaggerates a metal's splitting of the spins, and can make a half-metal of one that really has no such gap, or no moments.", "The calculation keeps the crystal's symmetry, so it could miss a gap that needs orbitals or charges to order, or atoms to pair.", "The remaining notes are on the crystal's structure and ground state.", "r²SCAN+U+rVV10 can choose the wrong magnetic order, or give one to a crystal that really has none."], "caution": "The crystal's structure or ground state is in some doubt; see the notes after the results.", "structure": {"cell": {"a": 7.61, "c": 18.52}, "sites": [["Li", "3a", 0, 0, 0], ["Mn", "9e", 0.5, 0, 0], ["Br", "6c", 0, 0, 0.2482], ["Br", "18h", 0.1634, 0.8366, 0.5868]], "relaxed_in": "r²SCAN+U+rVV10 (U = 1.7 eV on Mn)", "starting_structure": "a calculated one from the Alexandria database"}, "values": {"band_gap_eV": 0.0, "gap_of_one_spin_eV": 4.54, "sizes_of_the_largest_moments_within_atomic_spheres_μB": {"Mn": 4.43}}, "ground_state": {"method": "r²SCAN+U+rVV10", "program": "dft", "energy_above_hull_meV_per_atom": 23, "band_gap_eV": 0.0, "magnetic_order": "ferromagnetic"}, "notes_on_the_results": {"notes": ["It is a half-metal in HSE06: the minority spin has a gap of 4.54 eV, with the Fermi level about 0.8 eV above the gap's lower edge.", "In r²SCAN+U+rVV10 it is a half-metal too.", "The remaining notes are on the crystal's structure and ground state.", "The ground state's Fermi level lies about 0.2 eV below a gap of about 3.1 eV, with 1 hole between them for every 12 atoms.", "The crystal comes out as a metal with its U, which suits insulators: a U favours moments, and an order of charges or orbitals that would open a gap can be missed."]}, "run_times": {"this_property": ["HSE06 single point with band energies (12 atoms, 4×4×4 k-mesh, bands at 4 k-points, spin-polarised): 82 s on 16 vCPUs (Intel Xeon).", "HSE06 single point with band energies (12 atoms, 4×4×4 k-mesh, bands at 4 k-points, spin-polarised): 52 s on 32 vCPUs (Intel Xeon).", "PBEsol+U single point, 2 runs (12 atoms, 2×2×2 k-mesh, spin-polarised): 6 to 9 s each on 4 vCPUs (Intel Xeon).", "PBEsol+U search for the lowest filling of the orbitals (12 atoms, 2×2×2 k-mesh, spin-polarised, light settings): 8 s on 4 vCPUs (Intel Xeon).", "Together these used 51 vCPU-minutes."]}}